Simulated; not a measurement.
{"series": "Knocking atoms off bare Si₀.₅Ge₀.₅(100), with buckled dimers (p(2×2)), along the normal", "what_changes": "the kicked atoms", "about": "These values are gathered from the members' own records, and the series may have further members that aren't given here. A pair of members is compared in the methods that have both. The methods disagree on it if two put it in opposite orders, each by more than any stated margin, and it's otherwise too close to tell if one is within that margin. Signs are counted likewise. A percentage is null where the mean size is within the margin. Agreement between methods doesn't show that they're right.", "quantities": [{"quantity": "the least kick that takes it off, in eV", "methods_and_checks": ["Molecular dynamics in r²SCAN in VASP, on few k-points, with each threshold found to within 3%. Where surfaces are compared, each has one site, chosen for its few bonds to the host, and beside a foreign atom if any is. It needn't be the easiest site. A group's atoms all get the same velocity, and the threshold for a recoil of just one of them could be quite different. A sample was searched again in other functionals. Three thresholds in r²SCAN were checked against electron-beam damage. A threshold's largest part is the energy to free an atom, which was checked by 24 elements' cohesive energies, without zero-point or spin–orbit terms. In r²SCAN those are a mean of 0.36 eV (6%) off, and the differences between elements 0.51 eV (25%), of which 94% have the right sign. The three thresholds meet the marks that were set beforehand, and those differences miss theirs, of 20%. Neither check has a surface of this sort, so it's unchecked."], "members": [{"member": "Ge from atom 40, with 4 bonds to Ge and Si", "note": "It probably has to squeeze past another atom.", "r²SCAN": 9.31}, {"member": "Ge from atom 49, with 3 bonds to Si", "note": "After a weaker kick it comes back while moving fast sideways, and might then bounce off.", "r²SCAN": 8.02}, {"member": "Ge from atom 51, with 3 bonds to Ge and Si", "note": "After a weaker kick it comes back while moving fast sideways, and might then bounce off.", "r²SCAN": 7.32}, {"member": "Ge from atom 55, with 3 bonds to Ge and Si", "note": "After a weaker kick it comes back while moving fast sideways, and might then bounce off.", "r²SCAN": 7.58}, {"member": "Si from atom 46, with 4 bonds to Ge and Si", "note": "It probably has to squeeze past another atom.", "r²SCAN": 9.43}, {"member": "Si from atom 48, with 3 bonds to Ge and Si", "r²SCAN": 6.54}, {"member": "Si from atom 52, with 3 bonds to Ge", "r²SCAN": 6.22}, {"member": "Si from atom 54, with 3 bonds to Ge and Si", "r²SCAN": 6.83}]}, {"quantity": "the frozen removal energy, in eV", "methods_and_checks": ["In VASP, on few k-points. The energy to take the kicked atoms far away with every atom frozen, theirs and the slab's, as single points on the r²SCAN structure. The slab and the free atoms are each neutral, and each the lowest that a few starting spins led to. The other methods start from r²SCAN's electronic states, and only rVV10 has long-range dispersion. Nothing relaxes, so it's more than a desorption energy. It can't be measured."], "members": [{"member": "Ge from atom 40, with 4 bonds to Ge and Si", "r²SCAN": 6.74, "r²SCAN+rVV10": 6.91, "PBEsol": 6.86, "RPBE": 5.71, "HSE06": 6.87}, {"member": "Ge from atom 49, with 3 bonds to Si", "r²SCAN": 5.83, "r²SCAN+rVV10": 5.97, "PBEsol": 5.92, "RPBE": 5.14, "HSE06": 5.92}, {"member": "Ge from atom 51, with 3 bonds to Ge and Si", "r²SCAN": 5.47, "r²SCAN+rVV10": 5.62, "PBEsol": 5.57, "RPBE": 4.74, "HSE06": 5.56}, {"member": "Ge from atom 55, with 3 bonds to Ge and Si", "r²SCAN": 5.65, "r²SCAN+rVV10": 5.79, "PBEsol": 5.75, "RPBE": 4.95, "HSE06": 5.74}, {"member": "Si from atom 46, with 4 bonds to Ge and Si", "r²SCAN": 7.43, "r²SCAN+rVV10": 7.58, "PBEsol": 7.53, "RPBE": 6.53, "HSE06": 7.6}, {"member": "Si from atom 48, with 3 bonds to Ge and Si", "r²SCAN": 6.06, "r²SCAN+rVV10": 6.22, "PBEsol": 6.35, "RPBE": 5.38, "HSE06": 6.11}, {"member": "Si from atom 52, with 3 bonds to Ge", "r²SCAN": 5.94, "r²SCAN+rVV10": 6.1, "PBEsol": 6.21, "RPBE": 5.18, "HSE06": 6.0}, {"member": "Si from atom 54, with 3 bonds to Ge and Si", "r²SCAN": 6.27, "r²SCAN+rVV10": 6.43, "PBEsol": 6.57, "RPBE": 5.63, "HSE06": 6.32}], "agreement": {"margin": 0.1, "all methods": {"on_each_member's_sign": {"agree": 8, "disagree": 0}, "on_each_pair's_order": {"agree": 26, "disagree": 0, "too_close_to_tell": 2}}, "r²SCAN+rVV10 against r²SCAN": {"on_each_member's_sign": {"agree": 8, "disagree": 0}, "on_each_pair's_order": {"agree": 28, "disagree": 0}, "mean_difference": 0.154, "mean_absolute_difference_as_percent_of_the_mean_size": 2.5, "mean_absolute_difference_in_changes_between_members_as_percent_of_their_mean_size": 1.7}, "PBEsol against r²SCAN": {"on_each_member's_sign": {"agree": 8, "disagree": 0}, "on_each_pair's_order": {"agree": 28, "disagree": 0}, "mean_difference": 0.171, "mean_absolute_difference_as_percent_of_the_mean_size": 2.8, "mean_absolute_difference_in_changes_between_members_as_percent_of_their_mean_size": 14.3}, "RPBE against r²SCAN": {"on_each_member's_sign": {"agree": 8, "disagree": 0}, "on_each_pair's_order": {"agree": 26, "disagree": 0, "too_close_to_tell": 2}, "mean_difference": -0.766, "mean_absolute_difference_as_percent_of_the_mean_size": 12.4, "mean_absolute_difference_in_changes_between_members_as_percent_of_their_mean_size": 19.7}, "HSE06 against r²SCAN": {"on_each_member's_sign": {"agree": 8, "disagree": 0}, "on_each_pair's_order": {"agree": 27, "disagree": 0, "too_close_to_tell": 1}, "mean_difference": 0.0913, "mean_absolute_difference_as_percent_of_the_mean_size": 1.5, "mean_absolute_difference_in_changes_between_members_as_percent_of_their_mean_size": 6.5}}}]}